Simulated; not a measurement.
{"formula": "MgBeSi2P4", "space_group": "I-4", "property": "point defect", "of": {"defect": "Al on Si's site", "site": ["Si", "2d", 0, 0.5, 0.75]}, "method": {"name": "HSE06 supercell at one k-point, with the atoms held where r²SCAN left them after a search in PBEsol, and corrected for its size", "program": "VASP 6.6.1, with our DFT code for the band gap and the permittivities, and pydefect 0.10.1 for the correction", "known_error": "Only two deep acceptors' levels were checked, which were 0.06 and 0.13 eV deeper than measured."}, "notes": ["This Al has no valence electron left to give once the defect's charge is −1, so at +1 the further holes are on the host's atoms. Only the nearest neighbours are listed, so longer bonds may be left out.", "The remaining notes are on the crystal's structure and ground state.", "The gap in r²SCAN is typically 20 to 30% too narrow, by our tests."], "caution": "Some of these results are doubtful; see the notes after them.", "values": {"host_band_gap_eV": 1.98, "stable_charges": [0, -1], "transition_levels": [{"charges": "0/-1", "above_valence_band_eV": null, "below_conduction_band_eV": null}]}, "structure": {"cell": {"a": 5.368, "c": 10.417}, "sites": [["Mg", "2a", 0, 0, 0], ["Be", "2c", 0, 0.5, 0.25], ["Si", "2b", 0, 0, 0.5], ["Si", "2d", 0, 0.5, 0.75], ["P", "8g", 0.2288, 0.2354, 0.3657]], "relaxed_in": "r²SCAN", "starting_structure": "a calculated one from the Open Quantum Materials Database"}, "ground_state": {"method": "r²SCAN", "program": "our DFT code", "energy_above_hull_meV_per_atom": 54, "magnetic_order": "none"}, "notes_on_the_results": {"notes": ["Charges from +1 to −1 were calculated, in a supercell of 48 atoms whose images lie 10.0 Å apart. There, at one mean-value k-point, away from Γ, VASP relaxed ten defect structures with PBEsol, and then, with r²SCAN, the best at each charge that the defect held. A relaxation stops, often at its first step in the second functional, once it is predicted to gain under 4 meV more in the first or 8 meV in the second, and that gain is counted. One that runs out of steps may have up to 50 meV left. The size correction (after Kumagai and Oba) uses a static permittivity of 10.1 to 10.4 by axis. Of two sites it is on the one that is lowest at a charge of −1, by 0.34 eV in PBEsol. Its other charges were started only there, and on another site its levels may differ.", "VASP then ran HSE06 on four of the defect's structures and on the perfect cell, with the atoms held. Those are the states that were stable in r²SCAN or might become so, and the hybrid hasn't tested any other charge. The valence-band top is the perfect cell's highest level, moved by r²SCAN's step from its k-point to the true top, and the gap of 2.0 eV is HSE06's by our DFT code.", "A carrier is widely spread in the hybrid. In so small a cell its exchange with itself and the size correction then make its level too deep, so that isn't settled. In our tests such acceptors came out 0.15 to 0.35 eV deeper than measured.", "A charge of +1 isn't counted, since its last carriers are probably the band's own, which only so small a cell holds near the defect.", "As the Fermi level rises through the gap, the defect's charge seems to go from +1 to 0, then −1. (+1/0) isn't settled, and came out 0.05 eV above the valence-band top and 1.92 eV below the conduction-band bottom. (0/−1) isn't settled, and came out 0.37 eV above the valence-band top and 1.61 eV below the conduction-band bottom.", "Counting from the valence-band top, the study from r²SCAN's energies, in the same gap, has (0/−1) at 0.21 eV.", "At a charge of −1, it has 4 P at 2.36 Å, where Si had 4 P at 2.27 Å. At a charge of 0, with one unpaired electron and 32% of the atoms' spin on three P, it has 4 P at 2.36 Å, where Si had 4 P at 2.27 Å. At a charge of +1, it has 4 P at 2.35 to 2.38 Å, where Si had 4 P at 2.27 Å.", "At a charge of +1 and 0 a carrier has a wide orbital, which in so small a cell gains up to 0.15 eV too much by exchange with itself, so it may be bound that much less."]}, "run_times": {"this_property": ["Our DFT code, r²SCAN single point (8 atoms, 75 k-points): 4 s on 4 vCPUs (Intel Xeon 6975P-C).", "Our DFT code, HSE06 single point with band energies (8 atoms, 75 k-points, bands at 4 k-points): 44 s on 16 vCPUs (Intel Xeon).", "Our DFT code, r²SCAN single point with band energies (8 atoms, 128 k-points, bands at 4 k-points): 4 s on 4 vCPUs (AMD EPYC 9R45).", "Our DFT code, r²SCAN DFPT Γ-point phonons, permittivity and Born charges with their ground state (8 atoms, 5×5×5 k-mesh, further k-points of its own for the field's response): 52 s on 4 vCPUs (Intel Xeon 6975P-C).", "pydefect, finite-size charge corrections, 16 runs: 3 to 5 s each on 4 vCPUs, summing to 51 s.", "Its runs, timed or not, include those on the perfect crystal, and the semilocal search for the defect's structures."]}}